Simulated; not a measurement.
{"formula": "SrPtSi", "space_group": "P2_13", "property": "vacancy", "of": {"defect": "Si vacancy", "charge": 0}, "method": {"name": "r²SCAN supercell, relaxed in a fixed cell", "program": "dft", "known_error": "In 25 pure metals the vacancy's energy was 0.3 eV from the measured one on average and up to 1.1 eV off; no alloy or metallic compound was checked, and of magnetic compounds only two oxides, whose O vacancies were 0.3 and 0.9 eV too high."}, "notes": ["It is in a supercell of 48 atoms that repeats every 11.3 Å.", "In the compound the chemical potential of Si is at most its element's, and wherever it is lower, the vacancy costs less by as much.", "The values leave out spin–orbit coupling."], "values": {"formation_energy_with_its_atom_put_in_its_element_eV": 3.32, "the_same_with_no_atom_moved_eV": 3.4, "element_as": "Si (space group Fd-3m)", "change_of_net_moment_muB": 0.0}, "structure": {"cell": {"a": 6.51}, "sites": [["Sr", "4a", 0.1184, 0.1184, 0.1184], ["Pt", "4a", 0.8385, 0.8385, 0.8385], ["Si", "4a", 0.409, 0.409, 0.409]], "relaxed_in": "r²SCAN", "starting_structure": "a calculated one from the Materials Project"}, "ground_state": {"method": "r²SCAN", "program": "dft", "energy_above_hull_meV_per_atom": 0, "magnetic_order": "none"}, "notes_on_the_results": {"notes": ["Relaxing moves the nearest atoms: 3 Pt by 0.10 Å inwards.", "A learned potential (PET-OMat) gave DFT its first guess, and found no other low minimum by pushing the atoms around this vacancy."]}, "run_times": {"this_property": ["The learned potential PET-OMat, relaxations of a supercell with a vacancy (47 atoms, 1 defect position): 33 s on 16 vCPUs (Intel Xeon).", "r²SCAN relaxation in a fixed cell, 2 runs (3×3×3 k-mesh): 27 s (48 atoms, 4 steps) and 38 s (47 atoms, 6 steps) on 16 vCPUs.", "r²SCAN single point, 4 runs (47 atoms): from 21 s (3×3×3 k-mesh) to 55 s (5×5×5 k-mesh) on 16 vCPUs (AMD EPYC), summing to 2.6 min.", "r²SCAN single point, 2 runs (12 atoms): 10 s (108 k-points) and 24 s (500 k-points) on 4 vCPUs (AMD EPYC).", "Together these used 69 vCPU-minutes.", "Its runs, timed or not, include those on the perfect crystal, but not any shared ones behind its element's energy."]}}